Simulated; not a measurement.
{"formula": "MgNi2Al9", "space_group": "I4_1/amd", "property": "relaxed structure and formation energy", "method": {"name": "r²SCAN", "program": "dft", "known_error": "On alloys and other crystals with few anions or none in our tests, it missed measured formation enthalpies by 0.05 eV per atom and volumes by 1.5% on average. Its competing phases and elements may have used any of our builds. Put on one zero, their energies agreed within 0.13 meV per atom in nine of ten, but about one magnetic run in fifty ended in another state."}, "notes": ["A learned potential took the relaxation's first steps, and DFT finished it. No distortion of lower symmetry was looked for, except any that an order of spins or orbitals brings, so the crystal may be unstable against one.", "The hull is built from a list of measured and predicted phases of these elements, in the same method. Most of those were relaxed by a learned potential and then loosely by DFT, which in a few left the potential's cell as it was.", "In our tests the cohesive energies of 22 transition metals missed by 0.4 eV per atom on average, and a compound carries its elements' errors in proportion.", "The states at the Fermi level are averaged over about 0.1 eV.", "A label such as Al1 counts that element's sites, in the structure's order.", "The formation energy is relative to hcp Mg, ferromagnetic fcc Ni and fcc Al."], "structure": {"origin_choice": 2, "cell": {"a": 10.677, "c": 6.573}, "sites": [["Mg", "4a", 0, 0.75, 0.125], ["Ni", "8d", 0, 0, 0.5], ["Al", "4b", 0, 0.25, 0.375], ["Al", "32i", 0.1217, 0.0583, 0.1812]], "relaxed_in": "r²SCAN", "before_relaxation": {"source": "a calculated one from the Alexandria database", "space_group": "I4_1/amd", "origin_choice": 2, "cell": {"a": 10.843, "c": 6.557}, "sites": [["Mg", "4a", 0, 0.75, 0.125], ["Ni", "8d", 0, 0, 0.5], ["Al", "4b", 0, 0.25, 0.375], ["Al", "32i", 0.1213, 0.061, 0.1786]]}}, "values": {"formation_energy_eV_per_atom": -0.198, "energy_above_hull_meV_per_atom": 81, "cohesive_energy_eV_per_atom": 3.81, "band_gap_eV": 0.0, "states_at_fermi_level_per_eV_per_atom": 0.25, "unenhanced_sommerfeld_coefficient_mJ_per_K2_per_mol_of_atoms": 0.59, "density_g_per_cm3": 3.41, "volume_Å3_per_atom": 15.61, "magnetic_order": "none", "dimensions_of_bonding": 3, "is_polar": false, "nearest_neighbours_Å": {"Ni–Al": 2.5, "Al–Al": 2.6, "Mg–Al": 3.15}, "neighbours": {"Mg": "10 Al (8 at 3.15 and 2 at 3.29 Å)", "Ni": "10 Al (4 at 2.50, 4 at 2.54 and 2 at 2.79 Å)", "Al1": "8 Al at 2.74 Å, 4 Ni at 2.79 Å and 2 Mg at 3.29 Å", "Al2": "2 Ni at 2.50 and 2.54 Å, 8 Al at 2.60 to 2.91 Å and 1 Mg at 3.15 Å"}, "shortest_distances_of_other_pairs_Å": {"Mg–Ni": 3.63}, "lowest_mixture_of_other_formulas": [{"formula": "MgNiAl4", "space_group": "Pmma", "share_of_atoms": 0.5, "formation_energy_eV_per_atom": -0.282, "structure_is_from": "Alexandria"}, {"formula": "NiAl3", "space_group": "Pnma", "share_of_atoms": 0.333, "formation_energy_eV_per_atom": -0.412, "structure_is_from": "the Materials Project"}, {"formula": "Al", "share_of_atoms": 0.167}], "energy_above_that_mixture_meV_per_atom": 81}, "notes_on_the_results": {"notes": ["Another structure of this formula, one built by analogy in space group P6/mmm, lies 42 meV per atom below the crystal. That structure has a formation energy of −0.240 eV per atom and 16.8 Å³ per atom, and is listed with 12 atoms in its primitive cell. On its own mesh of k-points, that structure's gap is zero in r²SCAN.", "No lower state came from starting with parallel or opposed spins."]}, "run_times": {"relaxation_and_ground_state": ["The learned potential PET-OMat, first guess at the structure, which DFT may not use (24 atoms): 12 s on 4 vCPUs (Intel Xeon).", "r²SCAN single point, 2 runs (24 atoms): 20 s (96 k-points, light settings) and 34 s (32 k-points, spin-polarised) on 4 vCPUs (Intel Xeon).", "r²SCAN single point, 8 runs (spin-polarised, light settings): from 5 s (24 atoms, 96 k-points) to 35 s (48 atoms, 48 k-points) on 16 vCPUs, summing to 2.2 min.", "r²SCAN relaxation, 2 runs (24 atoms): 13 s (96 k-points, 6 steps) and 19 s (256 k-points, 4 steps) on 16 vCPUs (Intel Xeon).", "r²SCAN single point with band energies (24 atoms, 160 k-points, bands at 81 k-points): 11 s on 16 vCPUs (AMD EPYC).", "Together these used 51 vCPU-minutes."]}}